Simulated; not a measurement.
{"formula": "Ho5CoSb2", "space_group": "Pnma", "property": "orbital make-up of the electronic states", "method": {"name": "r²SCAN+rVV10, with Löwdin's projections of the states", "program": "our DFT code", "known_error": "In our tests on 61 crystals, our DFT code and VASP agreed within 0.05 eV on a centre and 1 point on a share nine times in ten, but another choice of orbitals often changes a share by 10 to 60% of itself, and typically moves a centre by 0.1 eV, or by 0.3 for an early metal's d and 0.7 for a metal's p."}, "notes": ["Our DFT code projects the states on free atoms' orbitals, made orthogonal by Löwdin's method, and our own script averages over energy, so counts and shares are approximate.", "A shell's centre is the mean energy of the middle 80% of its filled states, over all its element's atoms, and its marks are the means around their 10% and 90% points. Its count includes its share of the bonds, so a formally empty shell has one too.", "Energies are from the Fermi level, and states are counted down to −12 eV, or −17 for Ho 5d, Sb 5s and Sb 5p. A shell may have gaps between its marks, so its centre is a mean and needn't be a level. Weight in a distant band can pull a mark far out, and the centre too.", "Densities of states are of both spins, and are converged to about 5%, except beside narrow peaks and in dips. Those at the Fermi level are averaged over about 0.1 eV, so beside a steep edge they take in its tail.", "The rest of the states lies in shells that aren't named, such as most elements' outer s, or in no orbital, as between the atoms. Most metals' empty p shells aren't projected on, so their neighbours' counts and shares take in part of that weight.", "The d shell of Ho is wide enough to take in part of the neighbours' states, so its weight in the filled states and at the Fermi level can be too high.", "These states are calculated without spin–orbit coupling, which would split Sb 5p.", "The remaining notes are on the crystal's structure and ground state.", "Ho is calculated as trivalent, with its 4f electrons held in the core, so their moment and levels are left out. Its PAW file is pslibrary's, regenerated with an added f projector that was set by agreement with VASP.", "r²SCAN+rVV10 can give a metal moments that are too large, or that the real one lacks, and can choose the wrong order."], "caution": "The crystal's structure or ground state is in some doubt; see the notes after the results.", "structure": {"cell": {"a": 12.01, "b": 8.67, "c": 7.78}, "sites": [["Ho", "4c", 0.002, 0.25, 0.0484], ["Ho", "4c", 0.1935, 0.25, 0.6244], ["Ho", "4c", 0.2965, 0.25, 0.1555], ["Ho", "8d", 0.065, 0.5358, 0.3224], ["Co", "4c", 0.01, 0.25, 0.4345], ["Sb", "8d", 0.1726, 0.0078, 0.9306]], "relaxed_in": "r²SCAN+rVV10", "starting_structure": "a calculated one from the Materials Project"}, "values": {"filled_shells": {"Ho 5d": {"electrons_per_atom": 2.2, "centre_eV": -1.96, "lower_mark_eV": -5.4, "upper_mark_eV": -0.3}, "Co 3d": {"electrons_per_atom": 7.9, "centre_eV": -1.69, "lower_mark_eV": -2.2, "upper_mark_eV": -1.1}, "Sb 5s": {"electrons_per_atom": 1.5, "centre_eV": -9.94, "lower_mark_eV": -10.4, "upper_mark_eV": -8.7}, "Sb 5p": {"electrons_per_atom": 3.8, "centre_eV": -3.17, "lower_mark_eV": -4.6, "upper_mark_eV": -1.7}}, "states_at_the_fermi_level_per_eV_per_atom": 0.55, "mean_states_per_eV_per_atom_in_ranges_from_the_fermi_level": {"−1.5 to 0 eV": 0.69, "−0.3 to 0 eV": 0.7, "0 to 0.3 eV": 0.51, "0 to 1.5 eV": 0.8}, "shares_at_the_fermi_level_percent": {"Ho 5d": 73, "Co 3d": 7, "Sb 5p": 4, "the rest": 16}, "states_at_the_fermi_level_per_eV_per_atom_of_its_element": {"Ho 5d": 0.64, "Co 3d": 0.3, "Sb 5s": 0.006, "Sb 5p": 0.088}}, "ground_state": {"method": "r²SCAN+rVV10", "program": "our DFT code", "energy_above_hull_meV_per_atom": 0, "magnetic_order_without_4f_moments": "ferromagnetic", "kind_of_order_is_decided_in_this_method": false}, "notes_on_the_results": {"notes": ["Within 1.5 eV of the Fermi level the density of states, per eV and atom and averaged over about 0.1 eV, is highest (1.31) at the lower end of that range. Within 1.5 eV of the Fermi level it is lowest (0.45) at −0.90 eV.", "The remaining notes are on the crystal's structure and ground state.", "The magnetic order is undecided, since the lowest states are too close to rank with confidence."]}, "run_times": {"this_property": ["Our DFT code, r²SCAN+rVV10 single point with density of states, 4 runs (32 atoms, 432-point k-mesh for the density of states, spin-polarised): from 11 min (60 k-points) to 25 min (210 k-points) on 16 vCPUs (AMD EPYC), summing to 65 min."]}}